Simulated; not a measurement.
{"formula": "ZrMnAl5", "space_group": "P4/mmm", "property": "relaxed structure and formation energy", "method": {"name": "r²SCAN", "program": "dft", "known_error": "On magnetic metals in our tests, it missed measured formation enthalpies by 0.08 eV per atom and volumes by 2% on average. Its competing phases and elements may have used any of our builds. Put on one zero, their energies agreed within 0.13 meV per atom in nine of ten, but about one magnetic run in fifty ended in another state."}, "notes": ["A learned potential took the relaxation's first steps, and DFT finished it. No distortion of lower symmetry was looked for, except any that an order of spins or orbitals brings, so the crystal may be unstable against one.", "The hull is built from a list of measured and predicted phases of these elements, in the same method. Most of those were relaxed by a learned potential and then loosely by DFT, which in a few left the potential's cell as it was.", "In our tests the cohesive energies of 22 transition metals missed by 0.4 eV per atom on average, and a compound carries its elements' errors in proportion.", "The states at the Fermi level are averaged over about 0.1 eV.", "A label such as Al1 counts that element's sites, in the structure's order.", "The formation energy is relative to ω-Zr (lower in r²SCAN than its usual form), antiferromagnetic δ-Mn (lower in r²SCAN than its usual form) and fcc Al.", "Our list of phases has no other structure of this formula, so none was compared.", "r²SCAN can give a metal moments that are too large, or that the real one lacks, and can choose the wrong order."], "caution": "Some of these results are doubtful; see the notes after them.", "values": {"formation_energy_eV_per_atom": -0.347, "energy_above_hull_meV_per_atom": 66, "cohesive_energy_eV_per_atom": 4.19, "band_gap_eV": 0.0, "states_at_fermi_level_per_eV_per_atom": 0.29, "unenhanced_sommerfeld_coefficient_mJ_per_K2_per_mol_of_atoms": 0.68, "density_g_per_cm3": 3.98, "volume_Å3_per_atom": 16.77, "magnetic_order": "antiferromagnetic", "kind_of_order_is_decided_in_this_method": true, "net_moment_μB_per_formula_unit": 0.0, "dimensions_of_bonding": 3, "is_polar": false, "nearest_neighbours_Å": {"Mn–Al": 2.47, "Al–Al": 2.64, "Zr–Al": 2.92}, "neighbours": {"Zr": "12 Al (8 at 2.92 and 4 at 2.95 Å) and 2 Mn at 3.37 Å", "Mn": "8 Al at 2.47 Å and 2 Zr at 3.37 Å", "Al1": "8 Al at 2.92 Å and 4 Zr at 2.95 Å [cuboctahedron]", "Al2": "2 Mn at 2.47 Å, 7 Al (1 at 2.64, 2 at 2.92 and 4 at 2.95 Å) and 2 Zr at 2.92 Å"}, "lowest_mixture_of_other_formulas": [{"formula": "ZrAl3", "space_group": "I4/mmm", "share_of_atoms": 0.571, "formation_energy_eV_per_atom": -0.525, "structure_is_from": "the Materials Project"}, {"formula": "Mn3Al5", "space_group": "I4/mmm", "share_of_atoms": 0.305, "formation_energy_eV_per_atom": -0.283, "structure_is_from": "Alexandria"}, {"formula": "Mn3Al10", "space_group": "P6_3/mmc", "share_of_atoms": 0.124, "formation_energy_eV_per_atom": -0.214, "structure_is_from": "the Materials Project"}], "energy_above_that_mixture_meV_per_atom": 66}, "structure": {"cell": {"a": 4.174, "c": 6.737}, "sites": [["Zr", "1a", 0, 0, 0], ["Mn", "1b", 0, 0, 0.5], ["Al", "1c", 0.5, 0.5, 0], ["Al", "4i", 0, 0.5, 0.3038]], "relaxed_in": "r²SCAN", "before_relaxation": {"source": "a calculated one from the Open Quantum Materials Database", "space_group": "P4/mmm", "cell": {"a": 4.137, "c": 6.768}, "sites": [["Zr", "1a", 0, 0, 0], ["Mn", "1b", 0, 0, 0.5], ["Al", "1c", 0.5, 0.5, 0], ["Al", "4i", 0, 0.5, 0.3064]]}}, "notes_on_the_results": {"notes": ["Against the structure on which the magnetic orders were first compared, the lowest one's relaxation strains the crystal by up to 1.9%.", "It has no gap, as the valence and conduction bands overlap, by at least 0.55 eV."]}, "run_times": {"relaxation_and_ground_state": ["The learned potential PET-OMat, first guess at the structure, which DFT may not use (7 atoms): 9 s on 4 vCPUs (Intel Xeon).", "r²SCAN single point, 14 runs: from 6 s (7 atoms, 294 k-points, light settings) to 21 s (14 atoms, 144 k-points, spin-polarised, light settings) on 4 vCPUs (Intel Xeon), summing to 3.2 min.", "r²SCAN single point, 3 runs (14 atoms, spin-polarised): from 8 s (150 k-points, light settings) to 11 s (400 k-points) on 16 vCPUs, summing to 30 s.", "r²SCAN relaxation, 3 runs (spin-polarised): from 5 s (7 atoms, 384 k-points, 5 steps) to 16 s (14 atoms, 200 k-points, 6 steps) on 16 vCPUs (AMD EPYC), summing to 33 s.", "r²SCAN single point with band energies, 4 runs (14 atoms, 400 k-points, spin-polarised): from 8 s (bands at 10 k-points) to 34 s (bands at 303 k-points) on 16 vCPUs (AMD EPYC), summing to 73 s.", "Together these used 50 vCPU-minutes."]}}